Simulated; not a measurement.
{"material": "amorphous Hf₀.₆Sr₀.₄O₁.₆ on 4H-SiC", "family": "amorphous insulators on GaN and silicon carbide", "design": {"channel": "4H-SiC", "host": "Hf", "guest": "Sr", "share": 0.4, "nitrogen": 0}, "what": "one periodic stack of amorphous Hf₀.₆Sr₀.₄O₁.₆ and 4H-SiC(0001), with two interfaces", "formula": "Hf21Sr14C120H24O68Si120", "method": "Quenched from the melt with the learned potential PET-MAD, and partly relaxed in r²SCAN with the channel's inner planes held. The barriers use this stack's line-up, HSE06 edges for the channel, and dielectric-dependent PBE0 edges for the vibrating glass. The channel is two mirrored halves, whose backs are capped with hydrogen and face each other across a gap.", "check_against_measurements": {"summary": "Barriers for holes were compared with 18 photoemission values from three groups, mostly of simple oxides on GaN. A change of insulator within one group's values was 0.63 eV off, against 1.03 eV for predicting no change, but among the metal oxides alone it was hardly better than predicting no change. Barriers for electrons failed the same check (1.6 eV off, no better than no change), and oxynitrides, the interface's own dipole and the other properties are unchecked.", "properties": {"barrier for holes": {"bar": "missed, with an error in a change of 0.63 eV, where 0.5 was allowed and predicting no change gives 1.03", "least_change_taken_as_resolved": "0.65 eV"}}, "failed": {"barrier for electrons": "an error in a change of 1.63 eV, against a bar of 0.50 and 1.60 for predicting no change"}}, "known_limit": "Against 12 measured cases on GaN and SiC, ten of this method's conduction edges were within about 0.8 eV, as often high as low. MgO's was about 3 eV too low, and that of an oxide of Al and Ti 1.5 eV too high. So a change in the barrier for electrons between insulators was no better than predicting none.", "caveats": ["By our own rule, a cell is partly crystallised if its cations' strongest Bragg peak is over half a perfect crystal's. Glassy ones have 0.15 to 0.4 of it, and some lie between.", "The hybrid's gaps of these glasses can miss those of real films by about 2 eV either way. Silica's is 9.9 eV against a measured 8.9 (Afanas'ev and Stesmans, 2000), and MgO's barriers on GaN are 2.3 eV for holes and 0.1 for electrons, against a measured 1.2 and 2.8 (Supardan and colleagues, 2019)."], "against_photoemission": "This very pair wasn't compared. In the check's HfO₂ on 4H-SiC, the insulator's conduction edge over the channel's valence edge is 0.23 eV above one group's measured value, and the barrier for holes is 0.57 eV above one group's measured value. This design may miss by another amount.", "quench_ps": 13.8, "partly_crystallised": false, "strongest_bragg_peak_of_the_cations": 0.303, "barriers_ev": {"electrons": 0.138, "holes": 2.644}, "r2scan_gap_at_one_k_point_ev": 0.85, "largest_force_left_ev_angstrom": 0.077, "structure_from_learned_potential": {"lattice_angstrom": [[9.228, 5.328, 0.0], [-9.228, 5.328, 0.0], [0.0, 0.0, 46.246]], "sites_fractional": [["Si", 0.9981, 0.4993, 0.5929], ["Si", 0.1643, 0.8345, 0.593], ["Si", 0.9967, 0.0011, 0.5946], ["Si", 0.1638, 0.3342, 0.593], ["Si", 0.3323, 0.6675, 0.5924], ["Si", 0.3266, 0.1641, 0.5937], ["Si", 0.4986, 0.4969, 0.5925], ["Si", 0.6651, 0.8321, 0.5924], ["Si", 0.4991, 0.0014, 0.5927], ["Si", 0.667, 0.3325, 0.5946], ["Si", 0.8312, 0.6654, 0.5925], ["Si", 0.832, 0.1689, 0.5942], ["C", 0.1654, 0.6678, 0.5797], ["C", 0.3302, 0.9996, 0.5795], ["C", 0.1628, 0.1665, 0.5798], ["C", 0.3327, 0.5007, 0.5793], ["C", 0.4986, 0.8333, 0.5791], ["C", 0.4967, 0.3297, 0.58], ["C", 0.6648, 0.6649, 0.579], ["C", 0.8317, 0.9999, 0.5799], ["C", 0.6652, 0.1664, 0.5794], ["C", 0.8327, 0.4997, 0.5793], ["C", 0.9986, 0.835, 0.5798], ["C", 0.9988, 0.3347, 0.5791], ["Si", 0.1663, 0.6669, 0.5384], ["Si", 0.3328, 0.0002, 0.5384], ["Si", 0.1657, 0.1665, 0.5387], ["Si", 0.3332, 0.5001, 0.5383], ["Si", 0.4999, 0.8335, 0.5382], ["Si", 0.4993, 0.3323, 0.5388], ["Si", 0.6664, 0.6662, 0.5382], ["Si", 0.8333, 0.0002, 0.5388], ["Si", 0.6665, 0.1668, 0.5387], ["Si", 0.8331, 0.4994, 0.5385], ["Si", 0.9999, 0.834, 0.5386], ["Si", 0.9994, 0.3335, 0.5384], ["C", 0.1667, 0.5, 0.5246], ["C", 0.3333, 0.8333, 0.5246], ["C", 0.1667, 1.0, 0.5246], ["C", 0.3333, 0.3333, 0.5246], ["C", 0.5, 0.6667, 0.5246], ["C", 0.5, 0.1667, 0.5246], ["C", 0.6667, 0.5, 0.5246], ["C", 0.8333, 0.8333, 0.5246], ["C", 0.6667, 1.0, 0.5246], ["C", 0.8333, 0.3333, 0.5246], ["C", 0.0, 0.6667, 0.5246], ["C", 0.0, 0.1667, 0.5246], ["Si", 0.1667, 0.5, 0.4837], ["Si", 0.3333, 0.8333, 0.4837], ["Si", 0.1667, 1.0, 0.4837], ["Si", 0.3333, 0.3333, 0.4837], ["Si", 0.5, 0.6667, 0.4837], ["Si", 0.5, 0.1667, 0.4837], ["Si", 0.6667, 0.5, 0.4837], ["Si", 0.8333, 0.8333, 0.4837], ["Si", 0.6667, 1.0, 0.4837], ["Si", 0.8333, 0.3333, 0.4837], ["Si", 0.0, 0.6667, 0.4837], ["Si", 0.0, 0.1667, 0.4837], ["C", 0.1667, 0.6667, 0.47], ["C", 0.3333, 0.0, 0.47], ["C", 0.1667, 0.1667, 0.47], ["C", 0.3333, 0.5, 0.47], ["C", 0.5, 0.8333, 0.47], ["C", 0.5, 0.3333, 0.47], ["C", 0.6667, 0.6667, 0.47], ["C", 0.8333, 0.0, 0.47], ["C", 0.6667, 0.1667, 0.47], ["C", 0.8333, 0.5, 0.47], ["C", 0.0, 0.8333, 0.47], ["C", 0.0, 0.3333, 0.47], ["Si", 0.1667, 0.6667, 0.4292], ["Si", 0.3333, 0.0, 0.4292], ["Si", 0.1667, 0.1667, 0.4292], ["Si", 0.3333, 0.5, 0.4292], ["Si", 0.5, 0.8333, 0.4292], ["Si", 0.5, 0.3333, 0.4292], ["Si", 0.6667, 0.6667, 0.4292], ["Si", 0.8333, 0.0, 0.4292], ["Si", 0.6667, 0.1667, 0.4292], ["Si", 0.8333, 0.5, 0.4292], ["Si", 0.0, 0.8333, 0.4292], ["Si", 0.0, 0.3333, 0.4292], ["C", 1.0, 0.5, 0.4157], ["C", 0.1667, 0.8333, 0.4157], ["C", 0.0, 0.0, 0.4157], ["C", 0.1667, 0.3333, 0.4157], ["C", 0.3333, 0.6667, 0.4157], ["C", 0.3333, 0.1667, 0.4157], ["C", 0.5, 0.5, 0.4157], ["C", 0.6667, 0.8333, 0.4157], ["C", 0.5, 1.0, 0.4157], ["C", 0.6667, 0.3333, 0.4157], ["C", 0.8333, 0.6667, 0.4157], ["C", 0.8333, 0.1667, 0.4157], ["Si", 1.0, 0.5, 0.3748], ["Si", 0.1667, 0.8333, 0.3748], ["Si", 0.0, 0.0, 0.3748], ["Si", 0.1667, 0.3333, 0.3748], ["Si", 0.3333, 0.6667, 0.3748], ["Si", 0.3333, 0.1667, 0.3748], ["Si", 0.5, 0.5, 0.3748], ["Si", 0.6667, 0.8333, 0.3748], ["Si", 0.5, 1.0, 0.3748], ["Si", 0.6667, 0.3333, 0.3748], ["Si", 0.8333, 0.6667, 0.3748], ["Si", 0.8333, 0.1667, 0.3748], ["C", 0.1667, 0.6667, 0.3612], ["C", 0.3333, 0.0, 0.3612], ["C", 0.1667, 0.1667, 0.3612], ["C", 0.3333, 0.5, 0.3612], ["C", 0.5, 0.8333, 0.3612], ["C", 0.5, 0.3333, 0.3612], ["C", 0.6667, 0.6667, 0.3612], ["C", 0.8333, 0.0, 0.3612], ["C", 0.6667, 0.1667, 0.3612], ["C", 0.8333, 0.5, 0.3612], ["C", 0.0, 0.8333, 0.3612], ["C", 0.0, 0.3333, 0.3612], ["H", 0.1667, 0.6667, 0.338], ["H", 0.3333, 0.0, 0.338], ["H", 0.1667, 0.1667, 0.338], ["H", 0.3333, 0.5, 0.338], ["H", 0.5, 0.8333, 0.338], ["H", 0.5, 0.3333, 0.338], ["H", 0.6667, 0.6667, 0.338], ["H", 0.8333, 0.0, 0.338], ["H", 0.6667, 0.1667, 0.338], ["H", 0.8333, 0.5, 0.338], ["H", 0.0, 0.8333, 0.338], ["H", 0.0, 0.3333, 0.338], ["Si", 0.0033, 0.5095, 0.9992], ["Si", 0.1686, 0.8401, 0.9993], ["Si", 0.9987, 0.001, 0.0094], ["Si", 0.1639, 0.3345, 0.9974], ["Si", 0.3381, 0.6765, 0.9976], ["Si", 0.3373, 0.1706, 0.0015], ["Si", 0.4987, 0.5023, 0.0005], ["Si", 0.6697, 0.8289, 0.9983], ["Si", 0.501, 0.0085, 0.9977], ["Si", 0.6678, 0.3373, 1.0], ["Si", 0.8345, 0.6689, 0.0002], ["Si", 0.8308, 0.1653, 0.9981], ["C", 0.1701, 0.6739, 0.013], ["C", 0.3337, 0.0025, 0.0138], ["C", 0.1673, 0.1696, 0.0137], ["C", 0.3304, 0.5024, 0.0124], ["C", 0.5062, 0.8405, 0.0118], ["C", 0.5012, 0.3366, 0.0144], ["C", 0.668, 0.6664, 0.0142], ["C", 0.8315, 0.0002, 0.0138], ["C", 0.668, 0.1702, 0.0132], ["C", 0.8348, 0.5035, 0.0136], ["C", 0.0005, 0.8343, 0.0145], ["C", 0.9987, 0.336, 0.0117], ["Si", 0.168, 0.668, 0.0538], ["Si", 0.3341, 0.9998, 0.0543], ["Si", 0.1676, 0.1684, 0.0553], ["Si", 0.3323, 0.5009, 0.0535], ["Si", 0.501, 0.8345, 0.0532], ["Si", 0.5008, 0.334, 0.0547], ["Si", 0.6663, 0.6662, 0.0545], ["Si", 0.8315, 0.9999, 0.0551], ["Si", 0.6669, 0.1673, 0.0538], ["Si", 0.8331, 0.5, 0.0543], ["Si", 0.0001, 0.8323, 0.0556], ["Si", 0.9998, 0.3345, 0.0533], ["C", 0.1667, 0.5, 0.0679], ["C", 0.3333, 0.8333, 0.0679], ["C", 0.1667, 1.0, 0.0679], ["C", 0.3333, 0.3333, 0.0679], ["C", 0.5, 0.6667, 0.0679], ["C", 0.5, 0.1667, 0.0679], ["C", 0.6667, 0.5, 0.0679], ["C", 0.8333, 0.8333, 0.0679], ["C", 0.6667, 1.0, 0.0679], ["C", 0.8333, 0.3333, 0.0679], ["C", 0.0, 0.6667, 0.0679], ["C", 0.0, 0.1667, 0.0679], ["Si", 0.1667, 0.5, 0.1089], ["Si", 0.3333, 0.8333, 0.1089], ["Si", 0.1667, 1.0, 0.1089], ["Si", 0.3333, 0.3333, 0.1089], ["Si", 0.5, 0.6667, 0.1089], ["Si", 0.5, 0.1667, 0.1089], ["Si", 0.6667, 0.5, 0.1089], ["Si", 0.8333, 0.8333, 0.1089], ["Si", 0.6667, 1.0, 0.1089], ["Si", 0.8333, 0.3333, 0.1089], ["Si", 0.0, 0.6667, 0.1089], ["Si", 0.0, 0.1667, 0.1089], ["C", 0.1667, 0.6667, 0.1225], ["C", 0.3333, 0.0, 0.1225], ["C", 0.1667, 0.1667, 0.1225], ["C", 0.3333, 0.5, 0.1225], ["C", 0.5, 0.8333, 0.1225], ["C", 0.5, 0.3333, 0.1225], ["C", 0.6667, 0.6667, 0.1225], ["C", 0.8333, 0.0, 0.1225], ["C", 0.6667, 0.1667, 0.1225], ["C", 0.8333, 0.5, 0.1225], ["C", 0.0, 0.8333, 0.1225], ["C", 0.0, 0.3333, 0.1225], ["Si", 0.1667, 0.6667, 0.1633], ["Si", 0.3333, 0.0, 0.1633], ["Si", 0.1667, 0.1667, 0.1633], ["Si", 0.3333, 0.5, 0.1633], ["Si", 0.5, 0.8333, 0.1633], ["Si", 0.5, 0.3333, 0.1633], ["Si", 0.6667, 0.6667, 0.1633], ["Si", 0.8333, 0.0, 0.1633], ["Si", 0.6667, 0.1667, 0.1633], ["Si", 0.8333, 0.5, 0.1633], ["Si", 0.0, 0.8333, 0.1633], ["Si", 0.0, 0.3333, 0.1633], ["C", 1.0, 0.5, 0.1768], ["C", 0.1667, 0.8333, 0.1768], ["C", 0.0, 0.0, 0.1768], ["C", 0.1667, 0.3333, 0.1768], ["C", 0.3333, 0.6667, 0.1768], ["C", 0.3333, 0.1667, 0.1768], ["C", 0.5, 0.5, 0.1768], ["C", 0.6667, 0.8333, 0.1768], ["C", 0.5, 1.0, 0.1768], ["C", 0.6667, 0.3333, 0.1768], ["C", 0.8333, 0.6667, 0.1768], ["C", 0.8333, 0.1667, 0.1768], ["Si", 1.0, 0.5, 0.2178], ["Si", 0.1667, 0.8333, 0.2178], ["Si", 0.0, 0.0, 0.2178], ["Si", 0.1667, 0.3333, 0.2178], ["Si", 0.3333, 0.6667, 0.2178], ["Si", 0.3333, 0.1667, 0.2178], ["Si", 0.5, 0.5, 0.2178], ["Si", 0.6667, 0.8333, 0.2178], ["Si", 0.5, 1.0, 0.2178], ["Si", 0.6667, 0.3333, 0.2178], ["Si", 0.8333, 0.6667, 0.2178], ["Si", 0.8333, 0.1667, 0.2178], ["C", 0.1667, 0.6667, 0.2314], ["C", 0.3333, 0.0, 0.2314], ["C", 0.1667, 0.1667, 0.2314], ["C", 0.3333, 0.5, 0.2314], ["C", 0.5, 0.8333, 0.2314], ["C", 0.5, 0.3333, 0.2314], ["C", 0.6667, 0.6667, 0.2314], ["C", 0.8333, 0.0, 0.2314], ["C", 0.6667, 0.1667, 0.2314], ["C", 0.8333, 0.5, 0.2314], ["C", 0.0, 0.8333, 0.2314], ["C", 0.0, 0.3333, 0.2314], ["H", 0.1667, 0.6667, 0.2546], ["H", 0.3333, 0.0, 0.2546], ["H", 0.1667, 0.1667, 0.2546], ["H", 0.3333, 0.5, 0.2546], ["H", 0.5, 0.8333, 0.2546], ["H", 0.5, 0.3333, 0.2546], ["H", 0.6667, 0.6667, 0.2546], ["H", 0.8333, 0.0, 0.2546], ["H", 0.6667, 0.1667, 0.2546], ["H", 0.8333, 0.5, 0.2546], ["H", 0.0, 0.8333, 0.2546], ["H", 0.0, 0.3333, 0.2546], ["Sr", 0.7824, 0.0118, 0.6627], ["O", 0.018, 0.8953, 0.7763], ["O", 0.6718, 0.3377, 0.629], ["O", 0.1615, 0.8331, 0.63], ["Sr", 0.8985, 0.7445, 0.8668], ["O", 0.5139, 0.4389, 0.8183], ["O", 0.655, 0.8188, 0.6279], ["Sr", 0.437, 0.4525, 0.7695], ["O", 0.6618, 0.3404, 0.9646], ["O", 0.0102, 0.5119, 0.6294], ["O", 0.6106, 0.1582, 0.9104], ["O", 0.8393, 0.6121, 0.9129], ["Sr", 0.354, 0.7814, 0.8501], ["O", 0.0166, 0.8297, 0.6795], ["Hf", 0.0628, 0.4646, 0.8732], ["O", 0.1655, 0.311, 0.7539], ["Hf", 0.4236, 0.8115, 0.7772], ["O", 0.162, 0.6635, 0.6764], ["O", 0.1242, 0.8999, 0.839], ["O", 0.0141, 0.5887, 0.7775], ["Hf", 0.0815, 0.4419, 0.7719], ["O", 0.148, 0.8514, 0.9644], ["O", 0.3588, 0.1848, 0.7843], ["Sr", 0.8528, 0.3301, 0.9335], ["O", 0.6922, 0.3542, 0.8491], ["O", 0.2966, 0.2064, 0.8466], ["Hf", 0.6648, 0.6006, 0.9355], ["O", 0.8838, 0.2776, 0.8817], ["O", 0.4842, 0.99, 0.6279], ["Hf", 0.6989, 0.5586, 0.7103], ["O", 0.8202, 0.1405, 0.9637], ["Hf", 0.0406, 0.2068, 0.7196], ["O", 0.2783, 0.8185, 0.8037], ["Sr", 0.0686, 0.7415, 0.7248], ["O", 0.3068, 0.1503, 0.6294], ["O", 0.6842, 0.3105, 0.7916], ["Hf", 0.3452, 0.8592, 0.6572], ["O", 0.0126, 0.318, 0.689], ["Hf", 0.6678, 0.1644, 0.8686], ["O", 0.523, 0.7898, 0.8162], ["Sr", 0.0891, 0.1035, 0.8097], ["O", 0.0365, 0.582, 0.8441], ["Sr", 0.4635, 0.4579, 0.8694], ["O", 0.5761, 0.674, 0.9087], ["Hf", 0.4902, 0.214, 0.9355], ["O", 0.4974, 0.8307, 0.676], ["O", 0.8615, 0.6481, 0.817], ["Sr", 0.4998, 0.3011, 0.6604], ["O", 0.3466, 0.6934, 0.963], ["O", 0.9072, 0.2805, 0.7498], ["Hf", 0.8053, 0.8641, 0.7573], ["O", 0.5484, 0.4041, 0.9165], ["O", 0.809, 0.6873, 0.7419], ["Hf", 0.0691, 0.7779, 0.8018], ["O", 0.085, 0.5656, 0.9098], ["O", 0.2623, 0.505, 0.8731], ["O", 0.8855, 0.9441, 0.8466], ["O", 0.8387, 0.1758, 0.6285], ["Hf", 0.7133, 0.9394, 0.8327], ["Hf", 0.8444, 0.4569, 0.8178], ["Hf", 0.4821, 0.2471, 0.818], ["O", 0.6182, 0.6554, 0.6874], ["O", 0.6193, 0.9511, 0.8708], ["O", 0.8383, 0.6662, 0.6278], ["O", 0.3275, 0.0108, 0.6798], ["O", 0.0049, 0.5331, 0.9643], ["O", 0.3367, 0.1755, 0.9665], ["Hf", 0.7619, 0.1693, 0.7819], ["O", 0.5025, 0.508, 0.9656], ["Hf", 0.9691, 0.6525, 0.6556], ["Hf", 0.2574, 0.0379, 0.8707], ["O", 0.1049, 0.8644, 0.9026], ["O", 0.1637, 0.3448, 0.6281], ["Hf", 0.0285, 0.6959, 0.9332], ["O", 0.5889, 0.7618, 0.7565], ["O", 0.4439, 0.0684, 0.8549], ["O", 0.5676, 0.0295, 0.7686], ["O", 0.3125, 0.1459, 0.9084], ["Hf", 0.149, 0.0205, 0.6606], ["Hf", 0.5022, 0.6551, 0.6531], ["O", 0.5365, 0.376, 0.7234], ["O", 0.3326, 0.6695, 0.629], ["Sr", 0.3103, 0.5145, 0.9313], ["Sr", 0.4208, 0.1054, 0.739], ["O", 0.7228, 0.1297, 0.8266], ["O", 0.851, 0.6813, 0.9649], ["O", 0.8716, 0.0073, 0.7261], ["O", 0.3236, 0.5139, 0.677], ["O", 0.6891, 0.8155, 0.964], ["O", 0.3184, 0.8306, 0.7417], ["O", 0.9998, 0.0022, 0.6306], ["O", 0.2962, 0.5867, 0.7712], ["Sr", 0.3994, 0.6764, 0.7169], ["Sr", 0.5949, 0.9154, 0.931], ["O", 0.4959, 0.0319, 0.9631], ["O", 0.1569, 0.3122, 0.9627], ["O", 0.8197, 0.0072, 0.7899], ["O", 0.4983, 0.4985, 0.6284], ["Sr", 0.1144, 0.0635, 0.9414], ["Hf", 0.135, 0.4576, 0.6584], ["O", 0.8447, 0.5351, 0.689], ["O", 0.9689, 0.3469, 0.807], ["O", 0.1461, 0.1405, 0.6934]]}, "structure_after_r2scan": {"lattice_angstrom": [[9.228, 5.328, 0.0], [-9.228, 5.328, 0.0], [0.0, 0.0, 46.246]], "sites_fractional": [["Si", 0.9983, 0.4969, 0.5923], ["Si", 0.1649, 0.8323, 0.5925], ["Si", 0.9977, 0.999, 0.5937], ["Si", 0.1641, 0.3324, 0.5925], ["Si", 0.3328, 0.6653, 0.592], ["Si", 0.3285, 0.1628, 0.5934], ["Si", 0.4987, 0.4956, 0.5918], ["Si", 0.6653, 0.8301, 0.592], ["Si", 0.4988, 0.9991, 0.5926], ["Si", 0.6669, 0.3312, 0.5938], ["Si", 0.8317, 0.6639, 0.5917], ["Si", 0.8318, 0.1667, 0.594], ["C", 0.166, 0.6659, 0.5795], ["C", 0.331, 0.9982, 0.5793], ["C", 0.1641, 0.1654, 0.5797], ["C", 0.3326, 0.4989, 0.579], ["C", 0.4991, 0.8319, 0.579], ["C", 0.497, 0.3288, 0.5796], ["C", 0.6652, 0.6636, 0.5787], ["C", 0.832, 0.9982, 0.5798], ["C", 0.665, 0.1645, 0.5794], ["C", 0.8332, 0.4982, 0.5789], ["C", 0.9993, 0.8332, 0.5794], ["C", 0.9986, 0.3323, 0.5789], ["Si", 0.1665, 0.6666, 0.5383], ["Si", 0.3329, 0.9999, 0.5384], ["Si", 0.166, 0.1663, 0.5386], ["Si", 0.3331, 0.4998, 0.5382], ["Si", 0.5, 0.8332, 0.5382], ["Si", 0.4992, 0.332, 0.5386], ["Si", 0.6665, 0.666, 0.538], ["Si", 0.8332, 0.9998, 0.5387], ["Si", 0.6664, 0.1663, 0.5387], ["Si", 0.8332, 0.4992, 0.5383], ["Si", 0.0001, 0.8337, 0.5384], ["Si", 0.9993, 0.333, 0.5383], ["C", 0.1667, 0.5, 0.5246], ["C", 0.3333, 0.8333, 0.5246], ["C", 0.1667, 1.0, 0.5246], ["C", 0.3333, 0.3333, 0.5246], ["C", 0.5, 0.6667, 0.5246], ["C", 0.5, 0.1667, 0.5246], ["C", 0.6667, 0.5, 0.5246], ["C", 0.8333, 0.8333, 0.5246], ["C", 0.6667, 1.0, 0.5246], ["C", 0.8333, 0.3333, 0.5246], ["C", 0.0, 0.6667, 0.5246], ["C", 0.0, 0.1667, 0.5246], ["Si", 0.1667, 0.5, 0.4837], ["Si", 0.3333, 0.8333, 0.4837], ["Si", 0.1667, 1.0, 0.4837], ["Si", 0.3333, 0.3333, 0.4837], ["Si", 0.5, 0.6667, 0.4837], ["Si", 0.5, 0.1667, 0.4837], ["Si", 0.6667, 0.5, 0.4837], ["Si", 0.8333, 0.8333, 0.4837], ["Si", 0.6667, 1.0, 0.4837], ["Si", 0.8333, 0.3333, 0.4837], ["Si", 0.0, 0.6667, 0.4837], ["Si", 0.0, 0.1667, 0.4837], ["C", 0.1667, 0.6667, 0.47], ["C", 0.3333, 0.0, 0.47], ["C", 0.1667, 0.1667, 0.47], ["C", 0.3333, 0.5, 0.47], ["C", 0.5, 0.8333, 0.47], ["C", 0.5, 0.3333, 0.47], ["C", 0.6667, 0.6667, 0.47], ["C", 0.8333, 0.0, 0.47], ["C", 0.6667, 0.1667, 0.47], ["C", 0.8333, 0.5, 0.47], ["C", 0.0, 0.8333, 0.47], ["C", 0.0, 0.3333, 0.47], ["Si", 0.1667, 0.6667, 0.4292], ["Si", 0.3333, 0.0, 0.4292], ["Si", 0.1667, 0.1667, 0.4292], ["Si", 0.3333, 0.5, 0.4292], ["Si", 0.5, 0.8333, 0.4292], ["Si", 0.5, 0.3333, 0.4292], ["Si", 0.6667, 0.6667, 0.4292], ["Si", 0.8333, 0.0, 0.4292], ["Si", 0.6667, 0.1667, 0.4292], ["Si", 0.8333, 0.5, 0.4292], ["Si", 0.0, 0.8333, 0.4292], ["Si", 0.0, 0.3333, 0.4292], ["C", 1.0, 0.5, 0.4157], ["C", 0.1667, 0.8333, 0.4157], ["C", 0.0, 0.0, 0.4157], ["C", 0.1667, 0.3333, 0.4157], ["C", 0.3333, 0.6667, 0.4157], ["C", 0.3333, 0.1667, 0.4157], ["C", 0.5, 0.5, 0.4157], ["C", 0.6667, 0.8333, 0.4157], ["C", 0.5, 1.0, 0.4157], ["C", 0.6667, 0.3333, 0.4157], ["C", 0.8333, 0.6667, 0.4157], ["C", 0.8333, 0.1667, 0.4157], ["Si", 1.0, 0.5, 0.3748], ["Si", 0.1667, 0.8333, 0.3748], ["Si", 0.0, 0.0, 0.3748], ["Si", 0.1667, 0.3333, 0.3748], ["Si", 0.3333, 0.6667, 0.3748], ["Si", 0.3333, 0.1667, 0.3748], ["Si", 0.5, 0.5, 0.3748], ["Si", 0.6667, 0.8333, 0.3748], ["Si", 0.5, 1.0, 0.3748], ["Si", 0.6667, 0.3333, 0.3748], ["Si", 0.8333, 0.6667, 0.3748], ["Si", 0.8333, 0.1667, 0.3748], ["C", 0.1667, 0.6667, 0.3612], ["C", 0.3333, 0.0, 0.3612], ["C", 0.1667, 0.1667, 0.3612], ["C", 0.3333, 0.5, 0.3612], ["C", 0.5, 0.8333, 0.3612], ["C", 0.5, 0.3333, 0.3612], ["C", 0.6667, 0.6667, 0.3612], ["C", 0.8333, 0.0, 0.3612], ["C", 0.6667, 0.1667, 0.3612], ["C", 0.8333, 0.5, 0.3612], ["C", 0.0, 0.8333, 0.3612], ["C", 0.0, 0.3333, 0.3612], ["H", 0.1667, 0.6667, 0.338], ["H", 0.3333, 0.0, 0.338], ["H", 0.1667, 0.1667, 0.338], ["H", 0.3333, 0.5, 0.338], ["H", 0.5, 0.8333, 0.338], ["H", 0.5, 0.3333, 0.338], ["H", 0.6667, 0.6667, 0.338], ["H", 0.8333, 0.0, 0.338], ["H", 0.6667, 0.1667, 0.338], ["H", 0.8333, 0.5, 0.338], ["H", 0.0, 0.8333, 0.338], ["H", 0.0, 0.3333, 0.338], ["Si", 0.0035, 0.5087, 0.9993], ["Si", 0.1686, 0.8399, 0.9994], ["Si", 0.9992, 0.9997, 0.0094], ["Si", 0.1622, 0.3318, 0.9971], ["Si", 0.338, 0.6764, 0.9974], ["Si", 0.3395, 0.1704, 0.0008], ["Si", 0.4993, 0.5003, 0.0001], ["Si", 0.6708, 0.8271, 0.9983], ["Si", 0.5014, 0.008, 0.9978], ["Si", 0.6704, 0.3359, 0.0004], ["Si", 0.8342, 0.6659, 0.0009], ["Si", 0.8292, 0.1607, 0.9987], ["C", 0.1704, 0.6733, 0.0128], ["C", 0.3341, 0.002, 0.0135], ["C", 0.1684, 0.1685, 0.013], ["C", 0.3304, 0.5011, 0.0116], ["C", 0.5067, 0.8395, 0.0114], ["C", 0.5026, 0.3359, 0.0141], ["C", 0.6673, 0.6643, 0.0142], ["C", 0.8318, 0.9976, 0.0141], ["C", 0.668, 0.1681, 0.0135], ["C", 0.8359, 0.5019, 0.0141], ["C", 0.0005, 0.8334, 0.0146], ["C", 0.9981, 0.3342, 0.0114], ["Si", 0.1681, 0.6681, 0.0538], ["Si", 0.3342, 0.9998, 0.0542], ["Si", 0.1677, 0.1679, 0.0552], ["Si", 0.3321, 0.5006, 0.0532], ["Si", 0.5012, 0.8344, 0.0531], ["Si", 0.5011, 0.3338, 0.0545], ["Si", 0.666, 0.6656, 0.0545], ["Si", 0.8316, 0.9992, 0.0553], ["Si", 0.6669, 0.1669, 0.054], ["Si", 0.8332, 0.4996, 0.0545], ["Si", 0.9999, 0.8323, 0.0557], ["Si", 0.9995, 0.3343, 0.0533], ["C", 0.1667, 0.5, 0.0679], ["C", 0.3333, 0.8333, 0.0679], ["C", 0.1667, 1.0, 0.0679], ["C", 0.3333, 0.3333, 0.0679], ["C", 0.5, 0.6667, 0.0679], ["C", 0.5, 0.1667, 0.0679], ["C", 0.6667, 0.5, 0.0679], ["C", 0.8333, 0.8333, 0.0679], ["C", 0.6667, 1.0, 0.0679], ["C", 0.8333, 0.3333, 0.0679], ["C", 0.0, 0.6667, 0.0679], ["C", 0.0, 0.1667, 0.0679], ["Si", 0.1667, 0.5, 0.1089], ["Si", 0.3333, 0.8333, 0.1089], ["Si", 0.1667, 1.0, 0.1089], ["Si", 0.3333, 0.3333, 0.1089], ["Si", 0.5, 0.6667, 0.1089], ["Si", 0.5, 0.1667, 0.1089], ["Si", 0.6667, 0.5, 0.1089], ["Si", 0.8333, 0.8333, 0.1089], ["Si", 0.6667, 1.0, 0.1089], ["Si", 0.8333, 0.3333, 0.1089], ["Si", 0.0, 0.6667, 0.1089], ["Si", 0.0, 0.1667, 0.1089], ["C", 0.1667, 0.6667, 0.1225], ["C", 0.3333, 0.0, 0.1225], ["C", 0.1667, 0.1667, 0.1225], ["C", 0.3333, 0.5, 0.1225], ["C", 0.5, 0.8333, 0.1225], ["C", 0.5, 0.3333, 0.1225], ["C", 0.6667, 0.6667, 0.1225], ["C", 0.8333, 0.0, 0.1225], ["C", 0.6667, 0.1667, 0.1225], ["C", 0.8333, 0.5, 0.1225], ["C", 0.0, 0.8333, 0.1225], ["C", 0.0, 0.3333, 0.1225], ["Si", 0.1667, 0.6667, 0.1633], ["Si", 0.3333, 0.0, 0.1633], ["Si", 0.1667, 0.1667, 0.1633], ["Si", 0.3333, 0.5, 0.1633], ["Si", 0.5, 0.8333, 0.1633], ["Si", 0.5, 0.3333, 0.1633], ["Si", 0.6667, 0.6667, 0.1633], ["Si", 0.8333, 0.0, 0.1633], ["Si", 0.6667, 0.1667, 0.1633], ["Si", 0.8333, 0.5, 0.1633], ["Si", 0.0, 0.8333, 0.1633], ["Si", 0.0, 0.3333, 0.1633], ["C", 1.0, 0.5, 0.1768], ["C", 0.1667, 0.8333, 0.1768], ["C", 0.0, 0.0, 0.1768], ["C", 0.1667, 0.3333, 0.1768], ["C", 0.3333, 0.6667, 0.1768], ["C", 0.3333, 0.1667, 0.1768], ["C", 0.5, 0.5, 0.1768], ["C", 0.6667, 0.8333, 0.1768], ["C", 0.5, 1.0, 0.1768], ["C", 0.6667, 0.3333, 0.1768], ["C", 0.8333, 0.6667, 0.1768], ["C", 0.8333, 0.1667, 0.1768], ["Si", 1.0, 0.5, 0.2178], ["Si", 0.1667, 0.8333, 0.2178], ["Si", 0.0, 0.0, 0.2178], ["Si", 0.1667, 0.3333, 0.2178], ["Si", 0.3333, 0.6667, 0.2178], ["Si", 0.3333, 0.1667, 0.2178], ["Si", 0.5, 0.5, 0.2178], ["Si", 0.6667, 0.8333, 0.2178], ["Si", 0.5, 1.0, 0.2178], ["Si", 0.6667, 0.3333, 0.2178], ["Si", 0.8333, 0.6667, 0.2178], ["Si", 0.8333, 0.1667, 0.2178], ["C", 0.1667, 0.6667, 0.2314], ["C", 0.3333, 0.0, 0.2314], ["C", 0.1667, 0.1667, 0.2314], ["C", 0.3333, 0.5, 0.2314], ["C", 0.5, 0.8333, 0.2314], ["C", 0.5, 0.3333, 0.2314], ["C", 0.6667, 0.6667, 0.2314], ["C", 0.8333, 0.0, 0.2314], ["C", 0.6667, 0.1667, 0.2314], ["C", 0.8333, 0.5, 0.2314], ["C", 0.0, 0.8333, 0.2314], ["C", 0.0, 0.3333, 0.2314], ["H", 0.1667, 0.6667, 0.2546], ["H", 0.3333, 0.0, 0.2546], ["H", 0.1667, 0.1667, 0.2546], ["H", 0.3333, 0.5, 0.2546], ["H", 0.5, 0.8333, 0.2546], ["H", 0.5, 0.3333, 0.2546], ["H", 0.6667, 0.6667, 0.2546], ["H", 0.8333, 0.0, 0.2546], ["H", 0.6667, 0.1667, 0.2546], ["H", 0.8333, 0.5, 0.2546], ["H", 0.0, 0.8333, 0.2546], ["H", 0.0, 0.3333, 0.2546], ["Sr", 0.8063, 0.0084, 0.6613], ["O", 0.0581, 0.8953, 0.7754], ["O", 0.6702, 0.3367, 0.6281], ["O", 0.1626, 0.8295, 0.6295], ["Sr", 0.932, 0.7367, 0.8647], ["O", 0.5446, 0.4367, 0.8218], ["O", 0.6556, 0.8153, 0.6277], ["Sr", 0.4672, 0.4524, 0.7724], ["O", 0.6727, 0.3375, 0.965], ["O", 0.0108, 0.5071, 0.6286], ["O", 0.6241, 0.1594, 0.9105], ["O", 0.8567, 0.6646, 0.9129], ["Sr", 0.3843, 0.7698, 0.8524], ["O", 0.0073, 0.8195, 0.6778], ["Hf", 0.0693, 0.4567, 0.8738], ["O", 0.1967, 0.3183, 0.7503], ["Hf", 0.452, 0.8021, 0.7788], ["O", 0.1565, 0.6549, 0.6759], ["O", 0.155, 0.8995, 0.8378], ["O", 0.0385, 0.5786, 0.7781], ["Hf", 0.1077, 0.4347, 0.772], ["O", 0.1488, 0.8542, 0.9643], ["O", 0.3929, 0.1855, 0.7863], ["Sr", 0.8675, 0.3204, 0.9354], ["O", 0.7259, 0.3462, 0.8482], ["O", 0.3195, 0.2001, 0.8468], ["Hf", 0.67, 0.615, 0.9361], ["O", 0.9044, 0.2631, 0.8839], ["O", 0.4812, 0.9839, 0.6278], ["Hf", 0.7164, 0.5605, 0.7109], ["O", 0.8144, 0.1264, 0.9645], ["Hf", 0.056, 0.2035, 0.7189], ["O", 0.3097, 0.8092, 0.8056], ["Sr", 0.116, 0.7825, 0.7212], ["O", 0.3123, 0.1485, 0.6293], ["O", 0.7092, 0.2983, 0.7911], ["Hf", 0.3465, 0.8472, 0.6566], ["O", 0.0136, 0.3053, 0.6885], ["Hf", 0.6927, 0.158, 0.8697], ["O", 0.5541, 0.7808, 0.8179], ["Sr", 0.1162, 0.0923, 0.8113], ["O", 0.0519, 0.5753, 0.8436], ["Sr", 0.4667, 0.4422, 0.8726], ["O", 0.5582, 0.6657, 0.9098], ["Hf", 0.5066, 0.2202, 0.936], ["O", 0.4984, 0.8214, 0.6765], ["O", 0.8896, 0.649, 0.814], ["Sr", 0.5073, 0.3112, 0.6602], ["O", 0.3467, 0.6968, 0.9627], ["O", 0.9315, 0.2727, 0.7508], ["Hf", 0.8351, 0.8571, 0.7582], ["O", 0.5814, 0.4152, 0.9171], ["O", 0.8546, 0.6982, 0.739], ["Hf", 0.1034, 0.7743, 0.8009], ["O", 0.0718, 0.557, 0.9091], ["O", 0.2676, 0.4979, 0.875], ["O", 0.9161, 0.9402, 0.8492], ["O", 0.838, 0.171, 0.6283], ["Hf", 0.742, 0.9314, 0.835], ["Hf", 0.8723, 0.4572, 0.8151], ["Hf", 0.5106, 0.2442, 0.821], ["O", 0.6177, 0.6379, 0.6872], ["O", 0.644, 0.9458, 0.8723], ["O", 0.8384, 0.6642, 0.6269], ["O", 0.3155, 0.9855, 0.6812], ["O", 0.0081, 0.5329, 0.9642], ["O", 0.3443, 0.1794, 0.9657], ["Hf", 0.793, 0.1589, 0.7838], ["O", 0.5033, 0.5038, 0.965], ["Hf", 0.9623, 0.641, 0.6546], ["Hf", 0.2817, 0.031, 0.8715], ["O", 0.1435, 0.863, 0.9015], ["O", 0.1639, 0.3424, 0.6277], ["Hf", 0.0316, 0.697, 0.9343], ["O", 0.6183, 0.7453, 0.757], ["O", 0.4693, 0.064, 0.8555], ["O", 0.6037, 0.0166, 0.7692], ["O", 0.3319, 0.1595, 0.9069], ["Hf", 0.1525, 0.0097, 0.6587], ["Hf", 0.5054, 0.6517, 0.6529], ["O", 0.5617, 0.3831, 0.7276], ["O", 0.3344, 0.6656, 0.6287], ["Sr", 0.3098, 0.513, 0.9326], ["Sr", 0.4726, 0.1173, 0.7432], ["O", 0.749, 0.119, 0.8279], ["O", 0.8507, 0.6735, 0.9657], ["O", 0.8935, 0.0021, 0.728], ["O", 0.3237, 0.5093, 0.6767], ["O", 0.6896, 0.8097, 0.9638], ["O", 0.3486, 0.8269, 0.7438], ["O", 0.0023, 0.9979, 0.6296], ["O", 0.3228, 0.5798, 0.7732], ["Sr", 0.4194, 0.6642, 0.7177], ["Sr", 0.5889, 0.9112, 0.9325], ["O", 0.4968, 0.033, 0.9631], ["O", 0.1503, 0.3071, 0.9621], ["O", 0.8514, 0.9978, 0.7921], ["O", 0.4972, 0.4965, 0.6276], ["Sr", 0.129, 0.0691, 0.9396], ["Hf", 0.1339, 0.4511, 0.6583], ["O", 0.8225, 0.5083, 0.6844], ["O", 0.9973, 0.3398, 0.8074], ["O", 0.1485, 0.1323, 0.6909]]}, "definitions": "The barrier for holes is the channel's valence edge less the insulator's, and that for electrons is the insulator's conduction edge less the channel's. By our own rule, the glass's valence edge passes over one filled level for every 20 anions, which in oxides usually puts it 0.2 to 0.7 eV under the highest, and with nitrogen can put it further. Its conduction edge passes over up to as many empty levels that are spread over fewer than ten atoms.", "run_times": ["r²SCAN and HSE06 on the channel's crystal (8 atoms): 8 s on 16 vCPUs (Intel Xeon).", "melt, quench and vibrations of the glass with PET-MAD, 6 runs (104 atoms): 1,737 to 2,028 s each on 4 vCPUs (AMD EPYC).", "r²SCAN relaxation of the glass in the DFT code, 6 runs (104 atoms): 332 to 779 s each on 16 vCPUs (Intel Xeon).", "levels of the glass in the DFT code, once with HSE06 and twice with dielectric-dependent PBE0, 6 runs (104 atoms): 710 to 1,059 s each on 16 vCPUs (Intel Xeon).", "melt and quench of the insulator on the channel with PET-MAD, 10 runs (271 atoms): 1,146 to 1,581 s each on 16 vCPUs (AMD EPYC).", "r²SCAN relaxation of the stack in the DFT code, 10 runs (367 atoms): 189 to 1,115 s each on 16 vCPUs (Intel Xeon)."]}